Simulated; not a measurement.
{"formula": "Ca3AsN", "space_group": "Pnma", "property": "point defect", "of": {"defect": "interstitial N"}, "method": {"name": "r²SCAN supercell at one k-point, searched from several starting structures in PBEsol, corrected for its size, and set against HSE06's band edges", "program": "VASP 6.6.1, with our DFT code for the band edges and the permittivity, and pydefect 0.10.1 for the correction"}, "notes": ["Charges from +3 to −3 were calculated, in a supercell of 60 atoms whose images lie 9.5 Å apart. There, at one mean-value k-point, away from Γ, VASP relaxed 24 defect structures with PBEsol, and then, with r²SCAN, the best at each charge that the defect held. A relaxation stops, often at its first step in the second functional, once it is predicted to gain under 4 meV more in the first or 8 meV in the second, and that gain is counted. One that runs out of steps may have up to 50 meV left. The size correction (after Kumagai and Oba) uses a static permittivity of 23 to 26 by axis.", "N₂ is taken as no richer than at 1000 K and 1 bar, and all else is at 0 K.", "The remaining notes are on the crystal's structure and ground state.", "The gap in r²SCAN is typically 20 to 30% too narrow, by our tests."], "caution": "Some of these results are doubtful; see the notes after them.", "structure": {"cell": {"a": 6.699, "b": 9.502, "c": 6.701}, "sites": [["Ca", "4c", 0.0062, 0.25, 0.0396], ["Ca", "8d", 0.2186, 0.0204, 0.7186], ["As", "4c", 0.4834, 0.25, -0.0019], ["N", "4a", 0, 0, 0]], "relaxed_in": "r²SCAN", "starting_structure": "a measured one from the Crystallography Open Database"}, "values": {"host_band_gap_eV": 1.7, "stable_charges": [1, -1], "further_charges_may_be_stable": true, "transition_levels": [{"charges": "+1/-1", "above_valence_band_eV": 0.29, "below_conduction_band_eV": 1.41}], "formation_energy_with_fermi_level_at_valence_band_top_eV": {"+2": 2.26, "+1": 1.84, "-1": 2.41}, "formation_energy_with_fermi_level_in_mid_gap_eV": 1.56, "growth_for_these_energies": {"favours_the_defect": "most", "chemical_potentials_from_elements_at_0_K_eV": {"N": -1.03}, "in_equilibrium_with": ["N₂ gas at 1000 K and 1 bar"]}, "opposite_growth": {"chemical_potentials_from_elements_at_0_K_eV": {"N": -2.98}, "in_equilibrium_with": ["elemental Ca", "solid Ca₅As₃ from the Materials Project"], "adds_to_formation_energy_eV": 1.95}, "unpaired_electrons": {"+1": 2, "-1": 0}}, "ground_state": {"method": "r²SCAN", "program": "our DFT code", "energy_above_hull_meV_per_atom": 0, "magnetic_order": "none"}, "notes_on_the_results": {"notes": ["Aligned by the mean electrostatic potential, HSE06's valence-band top lies 0.32 eV below r²SCAN's, and its conduction-band bottom 0.13 eV above r²SCAN's, whose gap is 1.25 eV with the supercell's settings. Unless it is said below, a deep level stays put while those edges move, so its depth changes by that edge's shift.", "The level (+1/−1) takes more than one electron at once, but there the charge 0 lies 0.02 eV higher with its hole self-trapped (and its self-interaction taken out), so near that a negative U isn't shown.", "At a charge of −1, it has 1 As at 1.93 Å and 1 Ca at 2.30 Å. At a charge of +1, with two unpaired electrons and 76% of the atoms' spin on two N, it has 1 N at 1.25 Å.", "From its element at 0 K, whatever else that would form, it costs 1.03 eV less.", "The following capture's numbers are only for information, and aren't settled, since one of its two states is never stable. At a charge of 0 the defect can capture an electron from the conduction-band bottom, which frees 1.43 eV. The atoms then move, by 1.6 amu^½ Å in mass-weighted distance, and give 0.39 eV to phonons, so the emission peaks at 1.04 eV. Of that relaxation, 0.15 eV is the correction for the cell's size, mostly for the ions' polarisation beyond it. The motion and its forces are only those within the cell. By the forces that set off that motion, the phonons' mean energy is 52 meV, and so the Huang–Rhys factor is 7.5. That makes the band 0.33 eV wide at half its height in the cold, and 0.38 eV at 300 K. The two states' parabolas cross 0.70 eV up, which is the classical barrier to capture without light. Any error in HSE06's gap passes into these energies. This capture is at the level (0/−1), 0.27 eV above the valence-band top and 1.43 eV below the conduction-band bottom. That isn't among the levels above, since the state at a charge of 0 misses being stable by 0.02 eV where it comes nearest. In that state the hole traps itself. 31% of its orbital is on one N, with 21% on one As and 6% on another N nearby. The first N's bond to As, of 1.93 Å, shortens by 0.06 Å. Farther out, two Ca at 2.44 to 2.50 Å move most, by 0.09 Å.", "At a charge of +3 at least one starting structure didn't settle, or rearranged the whole cell, and is left out.", "These numbers aren't settled, and are only for information. With the Fermi level at the valence-band top, the formation energy came out at 3.15 eV at a charge of +3.", "With the Fermi level at the valence-band top, the formation energy is 2.14 eV at a charge of 0. By these runs that charge is never stable.", "At a charge of +2, where it isn't stable, the last carriers may be the band's own, which only so small a cell holds near the defect. Each charge's spin was chosen at a k-point that splits degenerate levels, and in PBEsol unless another came close there, so a higher one may be the true one. Only its likeliest places were calculated, so a lower one may have been missed. Only the nearest neighbours are listed, so longer bonds may be left out."], "on_the_method": {"known_error": "This sort of defect wasn't checked systematically, but donors' levels deeper than 0.1 eV were 0.4 eV from measured ones on average, and anion vacancies' 0.6 eV; formation energies were 0.5 eV off for Schottky and Frenkel pairs, nearly all in halides, and a like calculation of neutral oxygen vacancies was 0.8 eV off."}}, "run_times": {"this_property": ["Our DFT code, r²SCAN single point (20 atoms, 24 k-points): 12 s on 4 vCPUs (Intel Xeon).", "Our DFT code, HSE06 single point (20 atoms, 32 k-points): 69 s on 32 vCPUs (Intel Xeon).", "Our DFT code, r²SCAN single point with band energies (20 atoms, 54 k-points, bands at 4 k-points): 23 s on 4 vCPUs (Intel Xeon).", "Our DFT code, r²SCAN DFPT Γ-point phonons, permittivity and Born charges with their ground state (20 atoms, 72 k-points, further k-points of its own for the field's response): 3.4 min on 16 vCPUs (AMD EPYC).", "pydefect, finite-size charge corrections, 32 runs: 2 to 4 s each on 4 vCPUs, summing to 81 s.", "Its runs, timed or not, include those on the perfect crystal, and any on an element, but not those behind its hull of competing phases."]}}